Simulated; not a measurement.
{"formula": "BaGaSbO5", "space_group": "C2/c", "property": "elastic stiffness", "method": {"name": "r²SCAN, from the stresses under small strains with the atoms relaxed, at 0 K", "program": "dft", "known_error": "In our tests of r²SCAN on semiconductors and insulators without moments, the bulk modulus was typically 6% from the measured one (167 crystals), and the shear modulus 4%, mostly too high (57)."}, "notes": ["The values leave out spin–orbit coupling.", "The remaining notes are on the crystal's structure and ground state.", "The gap in r²SCAN is typically 20 to 30% too narrow, by our tests."], "caution": "Some of these results are doubtful; see the notes after them.", "values": {"bulk_modulus_GPa": null, "shear_modulus_GPa": null, "young_modulus_GPa": null, "poisson_ratio": null, "elastically_stable": null, "elastic_constants_GPa": null, "density_g_per_cm3": 5.95}, "structure": {"cell": {"a": 7.058, "b": 9.5, "c": 7.449, "beta": 113.94}, "sites": [["Ba", "4e", 0, 0.3373, 0.25], ["Ga", "4e", 0, 0.6938, 0.25], ["Sb", "4a", 0, 0, 0], ["O", "4e", 0, 0.0626, 0.25], ["O", "8f", 0.0929, 0.1941, 0.5986], ["O", "8f", 0.2048, 0.4294, 0.9131]], "relaxed_in": "r²SCAN", "starting_structure": "a calculated one from the Alexandria database"}, "ground_state": {"method": "r²SCAN", "program": "dft", "energy_above_hull_meV_per_atom": 37, "magnetic_order": "none"}, "notes_on_the_results": {"notes": ["A strain of about 1% moves atoms by up to 0.28 Å, and that cell ends about 2 meV per atom below the relaxed crystal. So the crystal is unstable, or only a small barrier keeps it from a lower structure, and there are no reliable elastic constants. Atoms of the site O1, counting that element's sites in the structure's order, move furthest, one of them roughly along [201], under the strain ε₂ = −1%, ε₄ = +1.5% (x along a and y in the plane of a and b).", "A linear fit to the stresses all the same gives, in GPa, C₁₁ = 181, C₁₂ = 51.6, C₁₃ = 82.2, C₂₂ = 218, C₂₃ = 81.6, C₃₃ = 216, C₄₄ = −123, C₅₅ = 77.6, C₆₆ = 44.7, C₁₅ = 53.9, C₂₅ = 4.8, C₃₅ = −17.1, C₄₆ = 46.6 (atoms relaxed under strains of about 1%, x along a and y in the plane of a and b). By those the crystal would be mechanically unstable, but such a fit can't show that it is. These numbers may be far off, and don't count as results.", "That fit includes the lower structure's stress, so its numbers aren't this crystal's."]}, "run_times": {"this_property": ["r²SCAN relaxation in a fixed cell for the elastic constants, 8 runs (16 atoms, 84 k-points): from 12 s (4 steps) to 26 s (8 steps) on 16 vCPUs (AMD EPYC), summing to 2.4 min."]}}